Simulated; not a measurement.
{"formula": "Mg6ZnBi", "space_group": "Amm2", "property": "electric field gradients and quadrupole couplings", "method": {"name": "r²SCAN", "program": "dft", "known_error": "In our tests on 74 crystals, 83 quadrupole couplings of various elements lay typically 10% from the measured ones, and within 25% four times in five, though small ones can be far off."}, "notes": ["The gradients are for atoms at rest. Vzz is the tensor's principal value of largest size. A coupling is the size of eQVzz/h, for the isotope's tabulated quadrupole moment Q (Stone, IAEA, INDC(NDS)-0833, 2021, and for Bi arXiv:2503.19488). A site's number counts its element's sites in the structure's order. The gradients are calculated with harder PAW data than usual, which can change the gradients at elements other than Bi by about a tenth.", "Spin–orbit coupling is left out, which can move the gradients at and beside Bi. In our tests it moved some heavy elements' by next to nothing, and Bi's in Bi₂Se₃ by over half."], "caution": "Some of these results are doubtful; see the notes after them.", "structure": {"cell": {"a": 5.169, "b": 6.206, "c": 11.138}, "sites": [["Mg", "2a", 0, 0, 0], ["Mg", "2b", 0.5, 0, 0.1668], ["Mg", "4d", 0, 0.2466, 0.2494], ["Mg", "4e", 0.5, 0.2439, 0.4226], ["Zn", "2a", 0, 0, 0.4655], ["Bi", "2b", 0.5, 0, 0.6707]], "relaxed_in": "r²SCAN", "starting_structure": "a calculated one from the Alexandria database"}, "values": {"sites": {"Mg1": {"Vzz_1e21_V_per_m2": 0.24, "asymmetry": 0.27, "isotope": "25Mg", "quadrupole_coupling_size_MHz": 1.15, "highest_NQR_line_MHz": 0.341}, "Mg2": {"Vzz_1e21_V_per_m2": 0.75, "asymmetry": 0.21, "isotope": "25Mg", "quadrupole_coupling_size_MHz": 3.61, "highest_NQR_line_MHz": 1.07}, "Mg3": {"Vzz_1e21_V_per_m2": -0.63, "asymmetry": 0.24, "isotope": "25Mg", "quadrupole_coupling_size_MHz": 3.03, "highest_NQR_line_MHz": 0.899}, "Mg4": {"Vzz_1e21_V_per_m2": 0.92, "asymmetry": 0.71, "isotope": "25Mg", "quadrupole_coupling_size_MHz": 4.43, "highest_NQR_line_MHz": 1.23}, "Zn": {"Vzz_1e21_V_per_m2": -3.21, "asymmetry": 0.71, "isotope": "67Zn", "quadrupole_coupling_size_MHz": 9.47, "highest_NQR_line_MHz": 2.63}, "Bi": {"Vzz_1e21_V_per_m2": -15.5, "asymmetry": 0.96, "Vzz_axis": "along b (towards a neighbouring Mg)", "isotope": "209Bi", "quadrupole_coupling_size_MHz": 158, "highest_NQR_line_MHz": 24.3}}}, "ground_state": {"method": "r²SCAN", "program": "dft", "energy_above_hull_meV_per_atom": 119, "magnetic_order": "none"}, "notes_on_the_results": {"notes": ["By Löwdin's projections, Bi's p orbital along the axis of Vzz holds 1.57 electrons, and the two across it 1.53 each on average. These counts move charge from anions to cations, so they compare only between sites with like neighbours, and to about 0.03 electron. In our tests an imbalance of under 0.2 electron followed the gradient poorly.", "At Mg1, Mg2, Mg3, Mg4 and Zn, a coarser mesh of k-points may change the gradient by up to a quarter, or by 0.04 × 10²¹ V/m² where it is small.", "Where the asymmetry is near 1, Vzz's sign and axis say little.", "The remaining notes are on the crystal's structure and ground state.", "Learned potentials relaxed some other structures of this formula and put them higher, and DFT didn't calculate them, so one may still be lower."]}, "run_times": {"this_property": ["r²SCAN single point with electric field gradients, 2 runs (8 atoms, 800 eV cutoff): 32 s (960 k-points) and 43 s (2,400 k-points) on 16 vCPUs (AMD EPYC).", "r²SCAN single point (8 atoms, 504 k-points): 36 s on 4 vCPUs (AMD EPYC).", "Together these used 22 vCPU-minutes."]}}